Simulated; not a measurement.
{"formula": "GeS2", "space_group": "P2_1/c", "property": "relaxed structure and ground state", "method": {"name": "MS2", "program": "VASP 6.6.1", "in_general": "The crystal is relaxed with density functional theory in VASP, a plane-wave PAW code, using MS2, a meta-GGA functional, with spin. DFT starts from a learned potential's guess (PET-MAD or PET-OMat) where that lies near the starting structure, and from the starting structure too where the guess goes far. A few collinear magnetic orders are tried wherever a moment survives, and the relaxation keeps the starting symmetry unless such an order lowers it. All this is at 0 K, for perfectly ordered crystals, without zero-point energy, spin–orbit coupling, a Hubbard U or long-range dispersion forces. VASP gives the energies, forces and stresses, and our own optimiser moves the atoms and the cell, with the stress corrected for the finite cutoff. In our tests, runs on one structure settled in states up to 0.17 eV per atom apart, and volumes were up to 8% too small."}, "structure": {"cell": {"a": 6.768, "b": 16.302, "c": 12.547, "beta": 91.13}, "sites": [["Ge", "4e", 0.1674, 0.1561, 0.2808], ["Ge", "4e", 0.1562, 0.6906, 0.7765], ["Ge", "4e", 0.3447, 0.1535, 0.723], ["Ge", "4e", 0.3319, 0.5016, 0.7163], ["S", "4e", 0.0912, 0.1727, 0.6114], ["S", "4e", 0.1532, 0.6831, 0.2112], ["S", "4e", 0.1578, 0.6034, 0.6415], ["S", "4e", 0.2227, 0.0416, 0.373], ["S", "4e", 0.2754, 0.1126, 0.124], ["S", "4e", 0.3423, 0.2426, 0.8559], ["S", "4e", 0.3474, 0.0283, 0.7918], ["S", "4e", 0.4077, 0.67, 0.889]], "relaxed_in": "MS2", "starting_structure": "a measured one from the Crystallography Open Database", "before_relaxation": {"space_group": "P2_1/c", "cell": {"a": 6.72, "b": 16.101, "c": 11.436, "beta": 90.88}, "sites": [["Ge", "4e", 0.157, 0.1531, 0.2787], ["Ge", "4e", 0.1734, 0.6927, 0.7777], ["Ge", "4e", 0.3286, 0.1514, 0.7202], ["Ge", "4e", 0.3396, 0.5026, 0.7057], ["S", "4e", 0.0728, 0.1681, 0.6], ["S", "4e", 0.1687, 0.6773, 0.2141], ["S", "4e", 0.1767, 0.6091, 0.6236], ["S", "4e", 0.221, 0.037, 0.3774], ["S", "4e", 0.2708, 0.1126, 0.1067], ["S", "4e", 0.3274, 0.2436, 0.8631], ["S", "4e", 0.3339, 0.0255, 0.7989], ["S", "4e", 0.4211, 0.6684, 0.902]]}}, "values": {"volume_Å3_per_atom": 28.84, "density_g_per_cm3": 2.62, "formation_energy_eV_per_atom": -0.423, "band_gap_eV": 2.95, "least_direct_gap_eV": 2.95, "magnetic_order": "none"}, "measured": ["Measured at an unlisted temperature: a = 6.720 Å, b = 16.101 Å, c = 11.436 Å and β = 90.88° (Dittmar and Schäfer, Acta Crystallographica B 31, 2060, 1975; COD 2106673). The relaxed volume is 11.9% larger. In the measured cell, the relaxed fractional coordinates put every atom within 0.26 Å of its measured place."], "notes_on_the_results": {"notes": ["Relaxed GeS₂: space group P2_1/c, 48 atoms in the primitive cell, 28.84 Å³ per atom, 2.62 g/cm³", "Neighbours: Ge1, Ge2, Ge3 and Ge4 have 4 S at 2.21 to 2.23 Å [GeS₄ tetrahedron, angles 98 to 116°]. S1, S2, S3, S4, S5, S6, S7 and S8 have 2 Ge at 2.21 to 2.23 Å (82 to 102° apart). The shortest Ge–Ge distance is 2.92 Å.", "The strongest bonds, judged by their lengths, form layers, and the shortest contact between those is S–S at 3.80 Å.", "DFT ends in this structure both from the starting structure and from a learned potential's guess.", "Formation energy: −0.423 eV per atom, from Ge (space group Fd-3m) and orthorhombic S₈ (space group Fddd).", "Magnetism: no moments survive from a start with parallel spins.", "Band gap (MS2): 2.95 eV, direct, at Γ."]}, "run_times": {"this_calculation": ["The learned potential PET-MAD, first guess at the structure, which DFT may not use (48 atoms): 14 s on 4 vCPUs (Intel Xeon).", "VASP, MS2 single point, 2 runs (48 atoms, spin-polarised, light settings): 17 min (6 k-points) and 27 min (4 k-points) on 16 vCPUs (AMD EPYC).", "The learned potential PET-OMat, finite-difference Hessian to precondition DFT's relaxation, 4 runs (48 atoms): 15 to 24 s each on 4 vCPUs, summing to 72 s.", "VASP, MS2 relaxation, 4 runs (48 atoms): from 26 min (4 k-points, 5 steps) to 2.8 h (4 k-points, 11 steps) on 32 vCPUs (AMD EPYC), summing to 5.0 h.", "VASP, MS2 single point with band energies (48 atoms, 8 k-points, bands at 32 k-points): 35 min on 32 vCPUs (AMD EPYC).", "Together these used 190 vCPU-hours."]}}